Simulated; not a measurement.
{"step": "SiI2OC(CH3)(CHC(CH3)(O))* → acac* + SiI2*", "abbreviations": {"acac": "acetylacetonate, C5H7O2"}, "face": "NiSi(010)", "about": "Part of a network of reactions for the thermal atomic layer deposition of NiSi on itself. The slab was cut from the crystal at rev-vdW-DF2's lattice (a = 5.156, b = 3.364, c = 5.600 Å), and is 6.7 Å thick, with its lowest 40% of atoms held and Ni and Si outermost. In rev-vdW-DF2 its surface energy is 16% above that of the lowest face that was tried, (111), at chemical potentials midway between those of the film's equilibria with its two neighbouring solids. In rev-vdW-DF2's tests of this slab with Cl, CO and an adatom, a finer k-mesh than the energies' moved an energy of adsorption by up to 0.01 eV (0.9%), a wider cell (where the site was the same) by 0.05 eV (3.9%), and more held layers by 0.03 eV (2.3%), where the percentages are of those energies' mean size. Large adsorbates in the wide cell also shift the top atoms sideways, by up to 0.5 Å, which those tests don't cover. ", "method": "Plane-wave PAW DFT in our DFT code. rev-vdW-DF2 made the structures and vibrations, from starts that learned potentials proposed, and r²SCAN+rVV10, optB88-vdW and RPBE are single points on those structures. optB88-vdW is close kin to rev-vdW-DF2, so their agreement shows little, and RPBE has no dispersion, so it binds large fragments too weakly. A star marks what is adsorbed. Each fragment is alone in its cell on a clean face, where a film that grows is crowded and rough. Energies are electronic, with no zero-point energy unless they say so. The slab is Ni60Si60, with its lowest 48 atoms held, in a cell of 1.73 nm² by 25 Å, with a dipole correction. Its k-mesh is 2×2 shifted for structures and 3×3 shifted for energies, which are extrapolated from a Gaussian smearing of 0.2 eV. Each energy had a search for lower electronic states. rev-vdW-DF2's also tested for a magnet, and the other methods have spin only where it found one. Wavenumbers are with the slab held still, so by the reduced mass the stretch of a bond to one of its atoms is too low, by up to about half where that atom is much the lighter. Reactants and products are each at their lowest found, and apart, from runs that aren't among those timed here. Atoms count as bonded within 1.22 times the sum of their covalent radii plus 0.1 Å, and hollows of different stacking aren't told apart.", "search": "The learned potential PET-MAD began 18 scans and 40 guesses with the bonds half made, and refined the lowest, which it also tried at 24 other places. Another learned potential climbed from 32 copies of the lowest tops. DFT tried 3 of the lowest paths, and a lower one may exist. Moves between sites and conformers are taken to be faster than the step. One calculator jumped between all these structures, which is the likely cause of any warning on its trajectory's energy.", "known_errors": ["Against 15 barriers of small molecules on Ru, Rh, Ir and NiAl, derived from measurements (three are those of functionals that match molecular beams, one of them RPBE), the mean absolute error was 0.41 eV (46% of the mean size) in rev-vdW-DF2, 0.50 (55%) in r²SCAN+rVV10, 0.35 (39%) in optB88-vdW and 0.16 (18%) in RPBE. On average rev-vdW-DF2 put the 7 from the gas 0.56 eV (77%) too low, the 5 splittings on the surface 0.29 eV (31%) too low and the 3 recombinations 0.28 eV (22%) too high. In rev-vdW-DF2, 29 differences between them of over 0.2 eV (0.87 on average) were 58% off, and 86% had the right sign. So rev-vdW-DF2 missed our pass mark (0.2 eV and 25%, with differences under 50% off and 85% right in sign). RPBE met it. Trends between faces are barely tested. No measured case had a halogen, a precursor or a large ligand, or was on Mo or a silicide.", "A random 162 steps were searched again on PET-MAD alone, about three times as hard and from another seed. In rev-vdW-DF2 its top was over 0.1 eV lower (about 14% of a typical barrier) in 24, and that much higher in 11. Only 10 of the lower ones were converged saddles that lead to the products, and those were at most 0.5 eV lower.", "As a test of the program alone, VASP made r²SCAN+rVV10 single points on the same structures for 1099 steps of smaller fragments without spin. Its barriers differed from our DFT code's by a mean 0.004 eV (0.6% of their mean size), and by at most 0.03."], "outcome": "The top is a saddle that was converged on DFT's forces, with a negative curvature along its mode. DFT relaxations from its two sides gave the structures before and after it. Those could stop at 0.05 eV/Å, so either may be a shelf and no true minimum.", "top_above_the_reactants_eV": {"rev-vdW-DF2": 0.86, "r²SCAN+rVV10": 0.91, "optB88-vdW": 0.88}, "reaction_energy_eV": {"rev-vdW-DF2": -0.79, "r²SCAN+rVV10": -1.06, "optB88-vdW": -0.73, "signs": "agree"}, "rates": {"about": "By transition-state theory, at kT/h over the highest in free energy of the top and the two sides, with no tunnelling, diffusion or count of equivalent paths. Where two fragments meet, a constant is per site, and is to be multiplied by both coverages. The adsorbate's atoms vibrate harmonically on a rigid slab, with imaginary modes and those under 50 cm⁻¹ raised to that, which understates the entropy of what is loosely bound.", "°C": [200, 300, 400], "forward": {"rev-vdW-DF2_zero_point_change_to_the_top_eV": -0.05, "rev-vdW-DF2_prefactor_over_the_top_at_300_°C_per_s": "4.9e+12", "log10_rate_constant_per_s": {"rev-vdW-DF2": [4.0, 5.5, 6.6], "r²SCAN+rVV10": [3.5, 5.1, 6.3], "optB88-vdW": [3.8, 5.4, 6.5], "RPBE": [0.8, 2.9, 4.4], "range": [3.2, 2.6, 2.2], "range_without_RPBE": [0.5, 0.4, 0.3]}}, "backward": {"rev-vdW-DF2_zero_point_change_to_the_top_eV": -0.04, "rev-vdW-DF2_prefactor_over_the_top_at_300_°C_per_s": "8.3e+12", "log10_rate_constant_per_s": {"rev-vdW-DF2": [-4.3, -1.3, 0.9], "r²SCAN+rVV10": [-7.6, -4.0, -1.4], "optB88-vdW": [-3.8, -0.8, 1.2], "RPBE": [-4.3, -1.3, 0.9], "range": [3.8, 3.2, 2.6], "range_without_RPBE": [3.8, 3.2, 2.6]}}}, "in_rev-vdW-DF2": {"apart": {"SiI2OC(CH3)(CHC(CH3)(O))*": "C to 1 Si; O to 1 Si; C to 1 Ni; Si to 1 Si; I to 1 Ni (×2)", "acac*": "C to 1 Ni and 1 Si; O to 1 Si (×2); C to 1 Ni; C to 1 Si", "SiI2*": "I to 1 Ni (×2); Si to 2 Si"}, "along_the_path": {"before": {"eV_against_the_top_on_the_structures_mesh": -0.35, "parting_O14–Si15_Å": 1.75, "bonded": "C to 1 Si; O to 1 Si; C to 1 Ni; Si to 2 Si; I to 1 Ni (×2)"}, "top": {"eV_against_the_top_on_the_structures_mesh": 0.0, "parting_O14–Si15_Å": 2.56, "bonded": "C to 1 Si; O to 1 Si; C to 1 Ni; Si to 2 Si; I to 1 Ni (×2)"}, "after": {"eV_against_the_top_on_the_structures_mesh": 0.0, "parting_O14–Si15_Å": 2.67, "bonded": "C to 1 Si; O to 1 Si; C to 1 Ni; Si to 2 Si; I to 1 Ni (×2)"}}, "at_the_top": {"bonds_to_the_slab_Å": {"C5–Si(s)": [1.98], "O6–Si(s)": [1.68], "C7–Ni(s)": [2.14], "Si15–Si(s)": [2.33, 2.37], "I16–Ni(s)": [2.66], "I17–Ni(s)": [2.75]}, "own_bonds_Å": {"C1–C5": 1.52, "C5–O6": 1.44, "C5–C7": 1.55, "C7–C9": 1.47, "C9–C10": 1.51, "C9–O14": 1.26, "Si15–I16": 2.59, "Si15–I17": 2.59}, "bader_charge_e": -1.7, "bader_charges_e": {"C1": 0.03, "C5": -0.06, "O6": -1.31, "C7": -0.21, "C9": 0.85, "C10": -0.01, "O14": -1.14, "Si15": 0.61, "I16": -0.29, "I17": -0.31}, "work_function_eV": {"clean": 5.02, "with_it": 4.72}, "d_band_centre_of_the_bonded_atoms_when_clean_eV": -1.77, "largest_move_of_a_slab_atom_Å": 0.3, "wavenumbers_cm-1": "31 35 48 62 69 78 91 104 116 138 161 190 204 236 242 267 295 300 338 346 410 443 519 538 590 656 754 862 893 938 982 990 1049 1062 1118 1196 1222 1331 1351 1398 1418 1431 1437 1479 2781 2932 2934 2999 3001 3019 3046", "structure_Å": "C1 0.00 0.00 2.91; H2 -0.18 -1.07 3.07; H3 0.49 0.43 3.80; H4 -0.98 0.49 2.79; C5 0.84 0.27 1.67; O6 0.87 1.70 1.50; C7 2.31 -0.21 1.68; H8 2.97 0.69 1.75; C9 2.88 -1.25 2.56; C10 2.07 -2.43 3.06; H11 1.77 -2.24 4.10; H12 1.17 -2.63 2.45; H13 2.71 -3.32 3.05; O14 4.07 -1.19 2.94; Si15 6.23 -0.74 1.63; I16 6.99 -3.02 2.59; I17 6.08 1.59 2.74; Si(s) 0.26 -0.69 0.03; Si(s) 0.50 2.43 0.03; Ni(s) 2.48 -1.47 -0.04; Si(s) 4.72 -1.20 -0.09; Si(s) 7.97 -0.80 0.03; Ni(s) 7.95 -3.16 0.11; Ni(s) 5.91 2.30 0.10"}}, "notes": ["Whatever has over nine atoms other than H is in a wider cell than the rest. Each energy is taken against its own cell's clean slab."], "doubts": ["Some of these results are doubtful; see the notes after them."], "notes_on_the_results": {"doubts": ["On a rigid slab the saddle has no imaginary mode, so its lowest one is left out of the rates."]}, "run_times": ["a search for a fragment's poses with the learned potential PET-MAD (137 atoms): 1,690 s on 16 vCPUs (AMD EPYC).", "a search for a step's saddles with the learned potential PET-MAD (137 atoms): 3,876 s on 16 vCPUs (AMD EPYC).", "rev-vdW-DF2 search for a saddle and its ends in our DFT code, with the learned potential PET-MAD choosing the steps (137 atoms): 5,441 s on 16 vCPUs (Intel Xeon).", "rev-vdW-DF2 relaxation of a slab in our DFT code (120 atoms): 128 s on 16 vCPUs (Intel Xeon).", "rev-vdW-DF2 single point on a slab in our DFT code, with a search for lower electronic states, 3 runs (120 to 137 atoms): 95 to 2,130 s each on 16 vCPUs (Intel Xeon).", "r²SCAN+rVV10 single point on a slab in our DFT code, with a search for lower electronic states, 2 runs (120 to 137 atoms): 472 to 662 s each on 16 vCPUs (Intel Xeon).", "optB88-vdW single point on a slab in our DFT code, with a search for lower electronic states, 2 runs (120 to 137 atoms): 124 to 460 s each on 16 vCPUs (AMD EPYC, Intel Xeon).", "RPBE single point on a slab in our DFT code, with a search for lower electronic states, 2 runs (120 to 137 atoms): 119 to 167 s each on 16 vCPUs (Intel Xeon).", "searches for saddles and their ends with a learned potential, and not DFT (137 atoms): 34 s on one shared H100.", "rev-vdW-DF2 force constants of an adsorbate by finite differences in our DFT code, 3 runs (137 atoms): 1,162 to 2,125 s each on 16 vCPUs (AMD EPYC, Intel Xeon)."]}